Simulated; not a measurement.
{"formula": "CaMg3O4", "space_group": "Cmmm", "property": "Seebeck coefficient against doping and temperature", "of": {"carriers": "electrons"}, "method": {"name": "Boltzmann equation at a constant relaxation time, on r²SCAN's bands with spin–orbit coupling", "program": "The DFT code and BoltzTraP2 26.3.1", "known_error": "In our only tests with gaps over 1 eV in r²SCAN, on three oxides and TiCoSb, whose gaps reach 2.2 eV, it fell short of all 14 measured coefficients, typically by a third."}, "notes": ["BoltzTraP2 interpolated the bands from 156 k-points that symmetry leaves distinct, and misses further points near the edges by about 1 meV.", "Each mass is that of one parabolic band with as many electrons and the same conductivity or Seebeck coefficient.", "The values without an axis are for grains of all orientations side by side.", "While one sign of carrier conducts, the coefficient depends on how the relaxation time changes with energy, and not on its length. The second set of values has scattering in proportion to the density of states, which in doped crystals missed measurements by more, nearly always falling short, and sometimes had the wrong sign.", "The highest power factor is sought among the dopings of 10¹⁷ to 10²¹ per cm³ that give the coefficient the carriers' own sign, and leave the Fermi level within 0.5 eV of the gap.", "Doping only moves the Fermi level in the static crystal's bands, which is crude at 10²¹ per cm³. Phonon drag and polarons are left out, and whether the crystal can be so doped or so heated isn't calculated.", "The remaining notes are on the crystal's structure and ground state.", "The gap in r²SCAN is typically 20 to 30% too narrow, by our tests."], "caution": "Some of these results are doubtful; see the notes after them.", "structure": {"cell": {"a": 6.194, "b": 8.747, "c": 3.089}, "sites": [["Ca", "2a", 0, 0, 0], ["Mg", "2b", 0.5, 0, 0], ["Mg", "4f", 0.25, 0.25, 0.5], ["O", "4h", 0.268, 0, 0.5], ["O", "4i", 0, 0.2588, 0]], "relaxed_in": "r²SCAN", "starting_structure": "a calculated one from the Alexandria database"}, "values": {"net_doping_per_cm3": [1e+18, 1e+19, 1e+20, 1e+21], "seebeck_coefficient_microvolt_per_K": {"300 K": [-364, -178, -52, null], "600 K": [-454, -260, -98, null], "900 K": [-508, -312, -136, null]}, "seebeck_coefficient_with_scattering_by_density_of_states_microvolt_per_K": {"300 K": [-315, -138, -31, null], "600 K": [-406, -214, -64, null], "900 K": [-458, -263, -94, null]}, "seebeck_coefficient_by_axis_microvolt_per_K": {"a": {"300 K": [-364, -178, -52, null], "600 K": [-454, -260, -98, null], "900 K": [-508, -312, -135, null]}, "b": {"300 K": [-364, -178, -52, null], "600 K": [-454, -260, -97, null], "900 K": [-508, -312, -135, null]}, "c": {"300 K": [-365, -178, -52, null], "600 K": [-455, -261, -98, null], "900 K": [-508, -312, -136, null]}}, "conductivity_over_relaxation_time_1e18_per_ohm_m_s": {"300 K": [0.076, 0.75, 7.1, null], "600 K": [0.074, 0.73, 7.0, null], "900 K": [0.071, 0.71, 6.8, null]}, "conductivity_over_relaxation_time_by_axis_1e18_per_ohm_m_s": {"a": {"300 K": [0.076, 0.75, 7.0, null], "600 K": [0.073, 0.73, 6.9, null], "900 K": [0.071, 0.71, 6.8, null]}, "b": {"300 K": [0.075, 0.75, 7.0, null], "600 K": [0.073, 0.73, 6.9, null], "900 K": [0.071, 0.71, 6.8, null]}, "c": {"300 K": [0.076, 0.75, 7.1, null], "600 K": [0.074, 0.74, 7.0, null], "900 K": [0.072, 0.72, 6.9, null]}}, "fermi_level_above_the_conduction_band_bottom_eV": {"300 K": [-0.04, 0.03, 0.2, null], "600 K": [-0.14, -0.01, 0.19, null], "900 K": [-0.26, -0.08, 0.17, null]}, "conductivity_mass_in_electron_masses": {"300 K": [0.37, 0.38, 0.4, null], "600 K": [0.38, 0.39, 0.4, null], "900 K": [0.39, 0.4, 0.41, null]}, "seebeck_mass_in_electron_masses": {"300 K": [0.37, 0.37, 0.38, null], "600 K": [0.37, 0.37, 0.38, null], "900 K": [0.37, 0.37, 0.38, null]}, "highest_power_factor_over_relaxation_time_1e10_W_per_m_K2_s": {"300 K": 2.5, "600 K": 7.0, "900 K": 13}, "doping_at_that_power_factor_per_cm3": {"300 K": 2e+19, "600 K": 6e+19, "900 K": 1e+20}, "seebeck_coefficient_at_that_power_factor_microvolt_per_K": {"300 K": -130, "600 K": -132, "900 K": -136}, "gap_of_these_bands_eV": 4.96}, "ground_state": {"method": "r²SCAN", "program": "dft", "energy_above_hull_meV_per_atom": 97, "magnetic_order": "none"}, "notes_on_the_results": {"notes": ["The bands have a gap of 4.96 eV, against a gap of 4.97 eV without spin–orbit coupling.", "Within 0.3 eV of their bottom, the conduction bands have minima at Γ (one valley).", "A null Seebeck coefficient at one doping is where the Fermi level would lie over 0.5 eV beyond the gap, which wasn't calculated."]}, "run_times": {"this_property": ["r²SCAN+SOC single point with band energies, 2 runs (8 atoms, 120 k-points): 8 s (bands at 71 k-points) and 9 s (bands at 80 k-points) on 16 vCPUs (AMD EPYC).", "r²SCAN+SOC single point with band energies (8 atoms, 120 k-points, bands at 29 k-points): 13 s on 4 vCPUs (AMD EPYC).", "BoltzTraP2, band interpolation and Boltzmann transport (8 atoms, 10 bands, 156 irreducible k-points): 10 s on 4 vCPUs (Intel Xeon).", "BoltzTraP2, band interpolation and search for valleys (8 atoms, 10 bands, 156 irreducible k-points): 3 s on 4 vCPUs (Intel Xeon).", "Together these used 6.3 vCPU-minutes."]}}